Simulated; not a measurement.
{"series": "Impurities in place of the oxide's cation in the middle of the oxide, in a stack of orthorhombic Hf₀.₅Zr₀.₅O₂ between W(001) electrodes with 6.0 more O per nm², by the element", "what_changes": "the element", "about": "These values are gathered from the members' own records, and the series may have further members that aren't given here. A pair of members is compared in the methods that have both. The methods disagree on it if two put it in opposite orders, each by more than any stated margin, and it's otherwise too close to tell if one is within that margin. Signs are counted likewise. A percentage is null where the mean size is within the margin. Agreement between methods doesn't show that they're right.", "quantities": [{"quantity": "the formation energy at the electrode's Fermi level, with atoms from their elements, in eV", "methods_and_checks": ["Plane-wave PAW DFT, with waves that fade out about a cutoff of 510 eV and end at 561, a shifted 2×2×1 k-mesh and 0.2 eV of Gaussian smearing, extrapolated to none. The meta-GGA r²SCAN relaxed all the atoms, and so did the screened hybrid HSE06 for a defect that was put over 3.5 Å into the oxide. The other values, with the meta-GGA LAK's and the GGA PBEsol's, are single points on r²SCAN's structures. Each functional's last run had a search for lower electronic states, and a free spin unless a note says otherwise. A hybrid gives the oxide the widest gap of these, and is the least suited to the metal. Against 10 measured barriers for electrons, in stacks with stoichiometric interfaces, HSE06 was 1.34 eV off on average (42% of their size), mostly too low. That failed our check, as it did no better between like cases than predicting no change. Against 8 measured barriers for electrons, in stacks with oxidised interfaces, HSE06 was 0.80 eV off on average (25% of their size), mostly too low. That failed our check, as it did no better between like cases than predicting no change. A defect's shift of the barrier had the measured sign in 9 of 9 cases in HSE06, as a median over sites, though 7 of those medians were under 0.1 eV. No formation energy or size of a shift was checked. The cell is neutral, so any charge on the defect comes from the electrodes, whose Fermi level sets it. Every value is for this cell's 7.5 × 10¹³ defects per cm², with no correction to a lone defect. Inside the oxide that density favours smaller charges, lowers a positive defect's levels and raises a negative one's. No value has vibrations or temperature. The site lies 8.0 Å from the electrode's outer plane at interface 1, in the orthorhombic Hf₀.₅Zr₀.₅O₂, where Zr155 had seven O."], "members": [{"member": "Al", "note": "Its charge state is −1 in HSE06, LAK and r²SCAN.", "HSE06": 2.32, "LAK": 2.11, "r²SCAN": 2.22}, {"member": "La", "note": "Its charge state is −1 in HSE06, LAK and r²SCAN.", "HSE06": 0.84, "LAK": 1.14, "r²SCAN": 0.82}], "agreement": {"margin": 0.05, "all methods": {"on_each_member's_sign": {"agree": 2, "disagree": 0}, "on_each_pair's_order": {"agree": 1, "disagree": 0}}, "LAK against HSE06": {"on_each_member's_sign": {"agree": 2, "disagree": 0}, "on_each_pair's_order": {"agree": 1, "disagree": 0}, "mean_difference": 0.045, "mean_absolute_difference_as_percent_of_the_mean_size": 16.1, "mean_absolute_difference_in_changes_between_members_as_percent_of_their_mean_size": 34.5}, "r²SCAN against HSE06": {"on_each_member's_sign": {"agree": 2, "disagree": 0}, "on_each_pair's_order": {"agree": 1, "disagree": 0}, "mean_difference": -0.06, "mean_absolute_difference_as_percent_of_the_mean_size": 3.8, "mean_absolute_difference_in_changes_between_members_as_percent_of_their_mean_size": 5.4}}}]}